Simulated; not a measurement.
{"formula": "Mg8Mn3O11", "space_group": "R-3m", "property": "lattice thermal conductivity", "of": {"temperature_K": 600}, "method": {"name": "the phonons' Boltzmann equation with three-phonon, four-phonon and isotope scattering but none by spins, and wave-like tunnelling between branches, on forces from r²SCAN+U", "program": "The DFT code, phono3py 4.13 and FourPhonon 1.3, with our own scripts for the force constants", "known_error": "In our test of r²SCAN near 300 K on 44 crystals that are bonded in three dimensions, it lay typically 13% above single crystals' measured values and 50% above polycrystals', and one in ten was off by a factor of 2. None of those was a metal or a magnet, or held hydrogen."}, "notes": ["The crystal is taken as perfectly ordered, and any mixing of its elements on one kind of site, as in a solid solution, would usually lower the conductivity, and greatly if their masses differ widely.", "The conductivity is a mean over directions, for the perfect lattice as it is at 0 K, whether or not that survives to this temperature.", "The force constants were fitted to the forces in 32 randomly displaced supercells, with Born charges found by perturbation theory with PBEsol+U, on the crystal as relaxed in that, with a U of 3.9 eV on Mn.", "The strongest bonds set the cubic forces' share, which says little of a loosely held atom.", "The carriers' medians are weighted by the heat that each mode carries, and that of the free path needn't be the product of the other two. These medians follow whichever modes still carry the heat, so more scattering can raise them.", "Branches are counted from the lowest at each wavevector.", "The phonons' mesh has 243 wavevectors, and a listed mode's share of the heat is that of all its equivalent wavevectors together. The modes nearest Γ also stand for the longer waves that the mesh misses, so their shares, and those of the lowest frequencies, depend on the mesh. The four-phonon rates are sampled at random, so the lifetime and share of a mode that is scattered mostly that way can be far off.", "Tunnelling between branches is in the conductivity, and is left out of the shares of the heat and of the medians.", "This cell is nearly made up of copies of a smaller one, whose branches it folds together, so tunnelling's share isn't settled. In our test, on structures that a learned potential relaxed and with its forces, practically pure MgO, Si and AlN in cells of 16 to 64 atoms got 11 to 25% less conductivity than in their own cells, and up to 22% of it counted as tunnelling, against under 1%.", "An element's sites are numbered in the order in which the structure lists them.", "The heat capacity and the diffusivity too are the vibrations' alone.", "Wavevectors q are in the reciprocal axes of the conventional cell.", "The remaining notes are on the crystal's structure and ground state.", "A non-collinear magnetic order, of which none was calculated, may be lower.", "In our tests on oxides of divalent Mn or Ni, the gap in r²SCAN with a U was mostly too narrow, by up to 1.8 eV.", "r²SCAN+U can choose the wrong magnetic order, or give one to a crystal that really has none."], "values": {"conductivity_W_per_m_K": 6.0, "conductivity_by_axis_W_per_m_K": {"a": 6.8, "b": 6.8, "c": 4.5}, "isotopically_pure_conductivity_W_per_m_K": 6.1, "conductivity_in_100_nm_grains_W_per_m_K": 5.3, "conductivity_by_axis_within_one_100_nm_grain_W_per_m_K": {"a": 6.4, "b": 6.4, "c": 3.2}, "frequency_below_which_heat_is_carried_in_100_nm_grains_cm-1": {"50%": 223, "90%": 395}, "percent_of_heat_by_the_lowest_three_branches_in_100_nm_grains": 19, "lattice_thermal_diffusivity_mm2_per_s": 1.5, "isochoric_heat_capacity_MJ_per_m3_K": 3.96, "heat_carriers": {"median_free_path_nm": 3.9, "median_speed_km_per_s": 3.8, "median_lifetime_ps": 1.0, "percent_of_heat_capacity_that_carries_half_the_heat": 3.2}, "frequency_below_which_heat_is_carried_cm-1": {"50%": 180, "90%": 381}, "percent_of_heat_by_frequency_cm-1": {"0 to 50": 9, "50 to 100": 20, "100 to 150": 15, "150 to 200": 9, "200 to 250": 9, "250 to 300": 14, "300 to 350": 10, "350 to 400": 4, "400 to 450": 4, "over 450": 4}, "percent_of_heat_by_branch": {"1": 5, "2": 7, "3": 10, "4": 3, "5": 3, "6": 8, "7 to 66": 63}, "modes_that_carry_the_most_heat": [{"branch": 3, "at": "q = (0, 0, 1)", "equivalent_wavevectors": 2, "frequency_cm-1": 37, "speed_km_per_s": 9.1, "lifetime_ps": 73, "percent_of_heat": 7.0}, {"branch": 6, "at": "q = (0, 0, 1)", "equivalent_wavevectors": 2, "frequency_cm-1": 74, "speed_km_per_s": 9.0, "lifetime_ps": 20, "percent_of_heat": 5.5}, {"branch": 2, "at": "q = (1/9, 0, 1)", "equivalent_wavevectors": 6, "frequency_cm-1": 74, "speed_km_per_s": 4.6, "lifetime_ps": 5.0, "percent_of_heat": 2.4}, {"branch": 7, "at": "q = (1/9, 0, 0)", "equivalent_wavevectors": 6, "frequency_cm-1": 112, "speed_km_per_s": 6.1, "lifetime_ps": 2.6, "percent_of_heat": 2.4}, {"branch": 2, "at": "q = (1/9, 0, 0)", "equivalent_wavevectors": 6, "frequency_cm-1": 69, "speed_km_per_s": 4.3, "lifetime_ps": 4.3, "percent_of_heat": 2.0}, {"branch": 1, "at": "q = (1/9, 0, 0)", "equivalent_wavevectors": 6, "frequency_cm-1": 68, "speed_km_per_s": 4.7, "lifetime_ps": 2.9, "percent_of_heat": 1.6}, {"branch": 7, "at": "q = (1/9, 0, 1)", "equivalent_wavevectors": 6, "frequency_cm-1": 112, "speed_km_per_s": 5.7, "lifetime_ps": 1.9, "percent_of_heat": 1.4}, {"branch": 2, "at": "q = (0, 1/9, 1)", "equivalent_wavevectors": 6, "frequency_cm-1": 70, "speed_km_per_s": 4.5, "lifetime_ps": 2.9, "percent_of_heat": 1.3}], "heat_capacity_weighted_anharmonic_linewidth_percent_of_frequency": 3.8, "cubic_forces_at_classical_thermal_displacements_percent_of_harmonic": 19, "four_phonon_percent_of_heat_carrying_phonons_scattering": 17, "tunnelling_percent_of_conductivity": null}, "structure": {"cell": {"a": 3.013, "c": 81.915}, "sites": [["Mg", "6c", 0, 0, 0.1814], ["Mg", "6c", 0, 0, 0.2728], ["Mg", "6c", 0, 0, 0.3643], ["Mg", "6c", 0, 0, 0.4557], ["Mn", "3a", 0, 0, 0], ["Mn", "6c", 0, 0, 0.0914], ["O", "3b", 0, 0, 0.5], ["O", "6c", 0, 0, 0.0457], ["O", "6c", 0, 0, 0.1372], ["O", "6c", 0, 0, 0.2254], ["O", "6c", 0, 0, 0.3168], ["O", "6c", 0, 0, 0.4083]], "relaxed_in": "r²SCAN+U (U = 1.7 eV on Mn)", "starting_structure": "a calculated one from the Materials Project"}, "ground_state": {"method": "r²SCAN+U", "program": "dft", "energy_above_hull_meV_per_atom": 14, "magnetic_order": "antiferromagnetic"}, "notes_on_the_results": {"notes": ["The forces are those of the antiferromagnetic state that was calculated, at 0 K. Its spins then have less symmetry than the crystal, so the fit averages the force constants over their domains, and misses the harmonic forces by 2.9%. Heat that the spins carry is left out, and so is their scattering of phonons. That scattering would lower the lattice's part, above all where the spins are disordered. In our test at 300 K, MnF₂, MnO and MnTe, and NiO and Fe₂O₃ with a U, came out at 0.7 to 1.4 times their measured conductivities, but Cr₂O₃ at 3.4 times.", "The conductivity would be 22% higher without four-phonon scattering, and 1% lower in the relaxation-time approximation.", "Our own correction for the longest sound waves, which phono3py's mesh samples poorly, has taken 6% off the conductivity.", "The grains' walls are taken to scatter every phonon. The conductivity in grains includes 1.1 W/(m K) of tunnelling, which was calculated again with the walls' scattering added to the modes' widths. The values by axis within one grain include tunnelling.", "Tunnelling isn't calculated again for the mean values without four-phonon scattering and with one isotope of each element, but is held at 1.1 W/(m K).", "By the fitted force constants, the lowest optical mode at Γ is 59 cm⁻¹, moving the atoms mostly perpendicular to c, with 43% of its kinetic energy on Mn (43% on Mn2), 28% on Mg (14% on Mg2) and 28% on O (10% on O6); and the lowest mode of the waves that double the cell, at q = (0, 0, 3/2), is 30 cm⁻¹, moving the atoms mostly perpendicular to c, with 38% of its kinetic energy on Mn (21% on Mn1 and 17% on Mn2), 31% on Mg (16% on Mg3 and 13% on Mg2) and 31% on O (11% on O5). Under 40 cm⁻¹ the fit can be off by tens of cm⁻¹, and can hide a weak instability. A mode can be low because its atoms are heavy, so these shares needn't show which atom is held most loosely.", "A separate calculation of its harmonic spectrum, by frozen waves, found no imaginary mode at its own wavevectors."]}, "run_times": {"this_property": ["Drawing of randomly displaced supercells: 4 s on 4 vCPUs (Intel Xeon).", "r²SCAN+U single point, 16 runs (spin-polarised): from 37 s (132 atoms, 9 k-points) to 5.2 min (220 atoms, 4 k-points) on 16 vCPUs, summing to 29 min.", "r²SCAN+U single point, 16 runs (spin-polarised): from 92 s (132 atoms, 4 k-points) to 7.2 min (176 atoms, 4 k-points) on 4 vCPUs, summing to 49 min.", "r²SCAN+U single point, 4 runs (4 k-points, spin-polarised): from 4 s (132 atoms) to 5 s (220 atoms) on one H100 GPU, summing to 16 s.", "PBEsol+U single point, 2 runs (44 atoms, spin-polarised): 45 s (64 k-points) and 81 s (120 k-points) on 4 vCPUs (Intel Xeon 6975P-C).", "PBEsol+U relaxation (44 atoms, 64 k-points, spin-polarised, 6 steps): 23 s on 16 vCPUs (AMD EPYC).", "PBEsol+U single point with band energies (44 atoms, 120 k-points, bands at 58 k-points, spin-polarised): 8.6 min on 4 vCPUs (AMD EPYC 7R43).", "PBEsol+U single point with band energies (44 atoms, 120 k-points, bands at 21 k-points, spin-polarised): 36 s on 16 vCPUs (AMD EPYC).", "PBEsol+U DFPT permittivity and Born charges with their ground state (44 atoms, 75 k-points, 144-point k-mesh for the field's response in a reduced basis, spin-polarised): 13 min on 32 vCPUs (AMD EPYC).", "phono3py and FourPhonon, phonon Boltzmann transport with three-phonon scattering and randomly sampled four-phonon processes, after a fit of force constants to given forces (22 atoms, 243 three-phonon q-points): 3.5 min on 16 vCPUs (AMD EPYC).", "Together these used 20 vCPU-hours and 16 s of an H100."]}}